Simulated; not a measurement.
{"material": "amorphous Co₇₂P₁₉B₉", "nominal_atomic_percent": {"B": 9.0, "Co": 72.0, "P": 19.0}, "how_its_cells_were_made": "The learned potential PET-OMat-S 1.0 cooled 4 melts of about 100 atoms (starting temperature 2300 to 2600 K) at 64 to 72 K/ps, with its pressure corrected to DFT's, to 45% of their starting temperature, and then to 300 K in a few ps. VASP, in r²SCAN at one k-point, with collinear spin from a ferromagnetic start, then relaxed each glass's atoms and volume at 0 K. So fast a quench leaves more disorder than a real glass has, and the composition may really crystallise or unmix.", "cell": "Number 4 of 4. One cell's values scatter about the glass's.", "atoms_in_the_cell": {"B": 9, "Co": 72, "P": 19}, "structure": {"method": "A learned potential's quench, relaxed in r²SCAN by VASP.", "cubic_cell_side_angstrom": 10.141, "positions_angstrom": {"B": [[9.87, 5.87, 6.86], [4.75, 4.41, 3.5], [2.28, 6.85, 9.43], [0.09, 3.69, 9.06], [3.29, 10.14, 7.47], [9.68, 7.46, 7.6], [8.39, 7.65, 4.21], [3.9, 7.0, 6.51], [7.0, 6.43, 3.73]], "Co": [[0.06, 9.33, 7.22], [2.58, 2.8, 5.49], [4.9, 3.58, 5.49], [9.91, 0.22, 9.95], [5.52, 6.11, 2.33], [3.92, 8.77, 5.38], [8.81, 6.48, 0.2], [6.04, 2.84, 9.63], [2.14, 6.03, 7.48], [8.84, 1.13, 6.04], [5.93, 7.15, 6.35], [3.73, 6.8, 0.83], [5.79, 8.8, 0.01], [6.65, 0.3, 7.42], [6.16, 4.85, 7.77], [9.05, 5.76, 3.4], [3.43, 8.66, 9.61], [0.22, 5.69, 8.86], [2.39, 6.84, 4.93], [8.08, 6.31, 7.99], [3.7, 2.69, 0.17], [5.48, 3.84, 1.61], [5.74, 8.05, 3.8], [2.5, 8.3, 7.4], [5.27, 1.21, 1.32], [0.34, 1.74, 7.86], [10.05, 8.04, 2.92], [2.33, 4.8, 9.91], [4.85, 8.88, 7.63], [8.02, 8.45, 6.26], [1.32, 2.34, 9.93], [9.86, 9.68, 4.73], [0.74, 8.08, 9.19], [4.43, 0.99, 6.16], [3.71, 2.81, 3.09], [8.87, 2.35, 9.66], [3.9, 4.18, 7.97], [6.27, 6.22, 10.11], [2.85, 1.98, 7.93], [1.86, 0.09, 8.91], [7.65, 7.64, 2.16], [8.42, 10.08, 1.79], [7.96, 4.41, 9.42], [7.61, 5.06, 1.58], [2.97, 5.3, 2.6], [7.41, 2.55, 7.67], [7.88, 5.97, 5.55], [7.12, 0.65, 9.91], [9.26, 4.05, 7.28], [4.69, 5.98, 4.69], [1.52, 3.82, 7.67], [5.12, 0.43, 3.77], [1.57, 9.14, 1.17], [1.86, 0.54, 6.11], [7.45, 2.38, 1.46], [4.13, 9.03, 1.88], [2.16, 9.3, 3.67], [9.91, 1.94, 1.61], [1.13, 6.6, 1.06], [8.7, 1.5, 3.66], [9.98, 7.18, 5.39], [10.09, 4.34, 0.86], [6.75, 4.42, 3.9], [4.67, 0.76, 8.97], [8.38, 8.61, 8.9], [6.74, 1.85, 5.22], [0.87, 3.73, 3.36], [8.97, 3.56, 4.86], [2.08, 1.32, 2.17], [4.31, 6.67, 8.5], [7.59, 9.54, 4.04], [0.87, 4.9, 5.5]], "P": [[4.59, 4.85, 9.97], [0.47, 2.6, 5.86], [6.3, 9.47, 2.12], [8.87, 3.61, 2.68], [9.56, 8.39, 0.83], [2.08, 3.47, 1.58], [5.92, 2.38, 3.23], [1.4, 8.62, 5.56], [3.23, 0.47, 0.57], [8.65, 0.56, 8.17], [3.09, 1.06, 4.26], [6.01, 9.52, 5.57], [3.15, 4.9, 5.89], [5.23, 2.47, 7.51], [3.68, 7.44, 3.24], [7.16, 3.95, 6.03], [0.36, 0.17, 2.76], [1.05, 6.11, 3.36], [6.45, 7.62, 8.45]]}}, "density": {"method": "The volume that VASP's r²SCAN gave after the learned potential's quench.", "known_error": "Against 31 measured amorphous metals it was 3% high on average, and its root-mean-square error in a change was 9%.", "g_per_cm3": 7.85}}